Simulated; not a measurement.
{"formula": "C20H12F6O4", "space_group": "P-1", "property": "effective masses", "method": {"name": "r²SCAN+rVV10 without spin–orbit coupling or phonons, as the bare bands' conductivity masses, averaged over each edge's carriers at 300 K", "program": "The DFT code and BoltzTraP2 26.3.1"}, "notes": ["A carrier's mass is the harmonic mean over directions.", "The distance to the next band is the least at one k-point, among the states within 0.1 eV of the edge.", "Values are capped at 50 mₑ. A heavier mass is only rough, and the interpolation's noise can make it far too light.", "Coordinates of k are in the reciprocal axes of the conventional cell.", "The remaining notes are on the crystal's structure and ground state.", "In a crystal of molecules, the gap in r²SCAN+rVV10 was typically 35 to 45% narrower than by G₀W₀ in our tests."], "structure": {"cell": {"a": 3.726, "b": 9.757, "c": 12.013, "alpha": 105.47, "beta": 99.32, "gamma": 96.27}, "sites": [["C", "2i", 0.0261, 0.3034, 0.4365], ["C", "2i", 0.0456, 0.6783, 0.6752], ["C", "2i", 0.0487, 0.2438, 0.9113], ["C", "2i", 0.1379, 0.8224, 0.5475], ["C", "2i", 0.2068, 0.3601, 0.8691], ["C", "2i", 0.2761, 0.782, 0.7678], ["C", "2i", 0.3255, 0.9818, 0.1453], ["C", "2i", 0.3664, 0.9295, 0.6388], ["C", "2i", 0.4364, 0.481, 0.937], ["C", "2i", 0.4356, 0.9083, 0.7497], ["H", "2i", 0.1084, 0.0304, 0.1047], ["H", "2i", 0.1309, 0.3441, 0.775], ["H", "2i", 0.325, 0.7642, 0.8538], ["H", "2i", 0.4842, 0.9412, 0.0777], ["H", "2i", 0.4859, 0.0267, 0.6228], ["H", "2i", 0.4643, 0.4436, 0.1073], ["O", "2i", 0.0958, 0.237, 0.0123], ["O", "2i", 0.1638, 0.8627, 0.179], ["F", "2i", 0.0628, 0.8388, 0.4389], ["F", "2i", 0.1166, 0.4418, 0.3079], ["F", "2i", 0.2526, 0.4019, 0.5262]], "relaxed_in": "r²SCAN+rVV10", "starting_structure": "a measured one from the Crystallography Open Database"}, "values": {"electron_mass_mₑ": 5.9, "electron_masses_by_direction_mₑ": {"along a": 2.0, "at 5° from b": "over 50", "normal to the ab plane": "over 50"}, "electron_density_of_states_mass_mₑ": 6.6, "effective_density_of_conduction_states_at_300_K_per_cm3": 4.3e+20, "conduction_bottom_at": "zone-boundary point k = (0, 0, 0.5)", "distance_to_the_next_conduction_band_eV": 2.14, "hole_mass_mₑ": 13, "hole_masses_by_direction_mₑ": {"at 2° from a": 5.6, "at 14° from the normal to the ac plane": 26, "at 16° from c": "over 50"}, "hole_density_of_states_mass_mₑ": 15, "effective_density_of_valence_states_at_300_K_per_cm3": 1.5e+21, "valence_top_at": "zone-boundary point k = (0, 0.5, 0)", "distance_to_the_next_valence_band_eV": 0.01}, "ground_state": {"method": "r²SCAN+rVV10", "program": "dft", "energy_above_hull_meV_per_atom": 333, "magnetic_order": "none"}, "notes_on_the_results": {"notes": ["The conduction band comes within 0.02 eV of its bottom at Γ too.", "Electrons, whose edge lies at the zone-boundary point k = (0, 0, 0.5): 2.03 mₑ along a, 58 at 5° from b and 36000 normal to the ab plane, with a harmonic mean of 5.88. Their band comes within 0.02 eV of that edge at Γ, where the gap counts as direct. Their density-of-states mass, with all bands and valleys, is 6.62 mₑ. At the edge's own wavevector, the next band lies 2.20 eV higher. Among the states within 0.1 eV of the edge, that vertical distance falls to about 2.14 eV.", "The valence band comes within 0.02 eV of its top at Γ too.", "Holes, whose edge lies at the zone-boundary point k = (0, 0.5, 0): 5.62 mₑ at 2° from a, 25.7 at 14° from the normal to the ac plane and 83 at 16° from c, with a harmonic mean of 13.1. Their band comes within 0.02 eV of that edge at Γ, where the gap counts as direct. Their density-of-states mass, with all bands and valleys, is 15.0 mₑ. At the edge's own wavevector, the next band lies 0.06 eV lower. Among the states within 0.1 eV of the edge, that vertical distance falls to about 0.01 eV.", "The remaining notes are on the crystal's structure and ground state.", "Its volume ends 7% smaller than in the measured structure from which it began. The calculation leaves out thermal and zero-point expansion."], "on_the_method": {"known_error": "We have no test on crystals of molecules or on bands as narrow as its electrons' and holes', whose masses depend strongly on the functional, and whose real carriers often hop as small polarons."}}, "run_times": {"this_property": ["r²SCAN+rVV10 single point with band energies, 6 runs (42 atoms, 24 k-points): from 5 s (bands at 1 k-point) to 38 s (bands at 320 k-points) on 16 vCPUs (AMD EPYC), summing to 2.0 min.", "BoltzTraP2, band interpolation and Boltzmann transport (42 atoms, 6 bands, 344 irreducible k-points): 7 s on 4 vCPUs (AMD EPYC).", "Together these used 33 vCPU-minutes."]}}